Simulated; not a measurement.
{"formula": "K2AmCl6", "space_group": "P2_1/c", "property": "effective masses", "method": {"name": "r²SCAN+rVV10 without spin–orbit coupling or phonons, as the bare bands' conductivity masses, averaged over each edge's carriers at 300 K", "program": "The DFT code and BoltzTraP2 26.3.1"}, "notes": ["A carrier's mass is the harmonic mean over directions.", "The distance to the next band is the least at one k-point, among the states within 0.1 eV of the edge.", "A density-of-states mass is that of one band with both spins which would hold as many carriers.", "The moments are held in their order, which a real crystal may have lost at 300 K. Another order, even of nearly the same energy, can halve or double a heavy mass.", "In reality an actinide's 5f bands are much changed by spin–orbit coupling and by correlation, which are left out, so the figures for any edge that is made of them are only a rough guide.", "Coordinates of k are in the reciprocal axes of the conventional cell.", "The remaining notes are on the crystal's structure and ground state.", "Nearly all the compounds of Am from which the hull is built are copies of like elements' compounds, so a missing competing phase is likelier than usual.", "A partly filled 5f shell has several states in r²SCAN, and a calculation can end in one that is up to 0.1 eV per atom above the lowest, with another gap and another ranking of the magnetic orders. In our tests against measurement, r²SCAN bound trivalent americium too weakly, by about 0.8 eV for each Am atom, and tetravalent by 0.4. So it can make americium divalent where it really isn't.", "r²SCAN puts the filled 5f levels of americium too high and the empty ones too low, so the real gap may be much wider than r²SCAN's, as it was by 1.5 to 2 eV in our tests of three dioxides.", "r²SCAN+rVV10 can choose the wrong magnetic order, or give one to a crystal that really has none."], "caution": "Some of these results are doubtful; see the notes after them.", "values": {"electron_mass_mₑ": 8.0, "electron_masses_by_direction_mₑ": {"at 7° from a": 5.2, "at 7° from the normal to the ab plane": 10, "along b": 12}, "electron_density_of_states_mass_mₑ": 5.2, "effective_density_of_conduction_states_at_300_K_per_cm3": 3e+20, "conduction_bottom_at": "zone-boundary point k = (0.5, 0, 0)", "distance_to_the_next_conduction_band_of_its_spin_eV": 0.0, "distance_to_the_conduction_bottom_of_the_other_spin_eV": 2.25, "hole_mass_mₑ": 3.9, "hole_masses_by_direction_mₑ": {"along b": 2.0, "at 10° from c": 4.6, "at 10° from the normal to the bc plane": 18}, "hole_density_of_states_mass_mₑ": 2.8, "effective_density_of_valence_states_at_300_K_per_cm3": 1.1e+20, "valence_top_at": "Γ", "distance_to_the_next_valence_band_of_its_spin_eV": 0.0, "distance_to_the_valence_top_of_the_other_spin_eV": 0.83}, "structure": {"cell": {"a": 6.797, "b": 8.009, "c": 11.671, "beta": 123.57}, "sites": [["K", "4e", 0.2787, 0.0902, 0.7398], ["Am", "2a", 0, 0, 0], ["Cl", "4e", 0.1668, 0.0257, 0.2575], ["Cl", "4e", 0.2141, 0.7105, 0.0467], ["Cl", "4e", 0.3577, 0.1725, 0.0424]], "relaxed_in": "r²SCAN+rVV10", "starting_structure": "a guess, made by putting other elements into another crystal's structure, with its cell estimated from like compounds, by learned potentials and a fit to DFT's volumes"}, "ground_state": {"method": "r²SCAN+rVV10", "program": "dft", "energy_above_hull_meV_per_atom": 35, "magnetic_order": "ferromagnetic", "kind_of_order_is_decided_in_this_method": false}, "notes_on_the_results": {"notes": ["The gap of these bands, 0.59 eV, is well under HSE06's, 1.77, so their edges may be other states than the real ones, or have other shapes.", "The remaining notes are on the crystal's structure and ground state.", "The ground state's moments on americium are the spins alone, without the orbital moments that spin–orbit coupling brings. The real moments on americium, and their order, may be quite different, or they may vanish.", "The magnetic order is undecided, since the lowest states are too close to rank with confidence.", "The gap depends on the order: in r²SCAN+rVV10 and on the same k-points, another state, with opposed spins and no net moment, has a gap that is 0.10 eV wider."], "on_the_method": {"known_error": "We have no test on magnets or on bands as narrow as its electrons' and holes', whose masses depend strongly on the functional, and whose real carriers often hop as small polarons."}}, "run_times": {"this_property": ["r²SCAN+rVV10 single point with band energies, 5 runs (18 atoms, 72 k-points, spin-polarised): from 7.3 min (bands at 36 k-points) to 12 min (bands at 230 k-points) on 16 vCPUs (Intel Xeon), summing to 45 min.", "BoltzTraP2, band interpolation and Boltzmann transport (18 atoms, 7 bands, 454 irreducible k-points): 4 s on 4 vCPUs (AMD EPYC).", "Together these used 12 vCPU-hours."]}}